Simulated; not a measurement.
{"formula": "Ba2In3Ga", "space_group": "Cm", "property": "electric field gradients and quadrupole couplings", "method": {"name": "r²SCAN", "program": "dft", "known_error": "In our tests on 74 crystals, 83 quadrupole couplings of various elements lay typically 10% from the measured ones, and within 25% four times in five, though small ones can be far off."}, "notes": ["The gradients are for atoms at rest. Vzz is the tensor's principal value of largest size. A coupling is the size of eQVzz/h, for the isotope's tabulated quadrupole moment Q (Stone, IAEA, INDC(NDS)-0833, 2021). A site's number counts its element's sites in the structure's order.", "Spin–orbit coupling is left out, which can move the gradients at and beside In. In our tests it moved some heavy elements' by next to nothing, and Bi's in Bi₂Se₃ by over half."], "caution": "Some of these results are doubtful; see the notes after them.", "values": {"sites": {"Ba1": {"Vzz_1e21_V_per_m2": 6.15, "asymmetry": 0.07, "isotope": "137Ba", "quadrupole_coupling_size_MHz": 35.1, "highest_NQR_line_MHz": 17.6}, "Ba2": {"Vzz_1e21_V_per_m2": 5.0, "asymmetry": 0.13, "isotope": "137Ba", "quadrupole_coupling_size_MHz": 28.5, "highest_NQR_line_MHz": 14.3}, "In1": {"Vzz_1e21_V_per_m2": -1.58, "asymmetry": 0.84, "isotope": "115In", "quadrupole_coupling_size_MHz": 29.4, "highest_NQR_line_MHz": 4.61}, "In2": {"Vzz_1e21_V_per_m2": -2.15, "asymmetry": 0.23, "isotope": "115In", "quadrupole_coupling_size_MHz": 40.1, "highest_NQR_line_MHz": 6.66}, "In3": {"Vzz_1e21_V_per_m2": -2.26, "asymmetry": 0.51, "isotope": "115In", "quadrupole_coupling_size_MHz": 42.3, "highest_NQR_line_MHz": 6.89}, "Ga": {"Vzz_1e21_V_per_m2": 1.28, "asymmetry": 0.79, "Vzz_axis": "along b", "isotope": "69Ga", "quadrupole_coupling_size_MHz": 5.3, "highest_NQR_line_MHz": 2.91}}}, "structure": {"cell": {"a": 11.943, "b": 5.184, "c": 8.413, "beta": 134.51}, "sites": [["Ba", "2a", 0, 0, 0], ["Ba", "2a", 0.4983, 0, 0.3987], ["In", "2a", 0.1876, 0, 0.7876], ["In", "2a", 0.6755, 0, 0.964], ["In", "2a", 0.8205, 0, 0.4374], ["Ga", "2a", 0.3249, 0, 0.6135]], "relaxed_in": "r²SCAN", "starting_structure": "a calculated one from the Alexandria database"}, "ground_state": {"method": "r²SCAN", "program": "dft", "energy_above_hull_meV_per_atom": 22, "magnetic_order": "none"}, "notes_on_the_results": {"notes": ["By Löwdin's projections, Ga's p orbital along the axis of Vzz holds 0.70 electrons, and the two across it 0.72 each on average. These counts move charge from anions to cations, so they compare only between sites with like neighbours, and to about 0.03 electron. In our tests an imbalance of under 0.2 electron followed the gradient poorly.", "At Ba1, Ba2, In1, In2 and In3, a coarser mesh of k-points may change the gradient by up to a quarter, or by 0.04 × 10²¹ V/m² where it is small.", "Where the asymmetry is near 1, Vzz's sign and axis say little."]}, "run_times": {"this_property": ["r²SCAN single point with electric field gradients, 2 runs (6 atoms): 24 s (1,080 k-points) and 34 s (2,304 k-points) on 16 vCPUs (AMD EPYC).", "r²SCAN single point (6 atoms, 500 k-points): 48 s on 4 vCPUs (AMD EPYC).", "Together these used 19 vCPU-minutes."]}}